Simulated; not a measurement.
{"material": "amorphous SiO₂/largely crystalline HfO₂ with an oxide layer of 75% Cs and 25% Ga", "family": "dipole layers between amorphous silica and largely crystalline hafnia", "design": {"dopant": "Ga", "codopant": "Cs", "share": 75}, "added_cations_1e14_per_cm2": {"Cs": 5.44, "Ga": 1.81}, "method": "Learned potentials made this structure. NEP89 quenched the two films, and PET-MAD relaxed them, and then, with every mass set to 25 u, melted the middle of the stack at 5000 K, held it at 3200 K for 4.5 ps, cooled it to 1400 K in 9 ps and then to 100 K, and relaxed it. r²SCAN at 500 eV (PAW, Γ point, dipole correction) then relaxed it for up to 12 steps, towards 0.12 eV/Å. Atoms tagged 0 stayed where the potentials put them, and those tagged 2 moved as one body. The undoped stacks' and crystalline oxides' values were calculated beforehand in the DFT code, with the same PAW files. A threshold shift is the vacuum step of a blank, which is the same stack with a layer of HfO₂, less this stack's.", "check_against_measurements": "This method missed its check: for six elements, differences between mean shifts were 0.32 V off, where 0.25 was allowed and predicting no change gives 0.44. That supports a large change's direction, and not its size. The other quantities are unchecked. No measured shift was compared for Cs. No measured shift was compared for Ga.", "limits": "There is no silicon channel, gate metal or fixed charge, and the layer was put at the interface by hand. The potentials have no explicit long-range electrostatics. PET-MAD's energies favour large dipoles more than r²SCAN's do, so it probably exaggerates differences between layers. The slab's free faces can set its gap. The melt's height is fixed by an assumed volume for each oxide, which the added thickness mostly repeats.", "note": "This is one small glass. Its step scatters from glass to glass by 0.6 to 1.2 V, depending on the layer, so only the mean of many is a prediction. A state's shares are as the DFT code divides it among the atoms, and another division would give other shares.", "zero_of_the_shifts": "The blank only adds HfO₂ to HfO₂, which should shift nothing, yet its vacuum step lies 0.26 ± 0.05 V from that of the stack with no layer, for an unknown cause. So the zero of these shifts is unsure by about that much, and those from the blank were mostly more negative than the measured ones.", "threshold_shift_of_all_cells_V": {"mean": -1.679, "standard_error": 0.126, "cells": 123, "mean_from_the_stack_with_no_layer": -1.419}, "r2SCAN": {"vacuum_step_hafnia_less_silica_eV": 1.237, "slab_gap_eV": 2.709, "highest_filled_state_shares": {"O": 0.93, "Si": 0.0, "Hf": 0.05, "Ga": 0.02, "Cs": 0.01}, "lowest_empty_state_shares": {"O": 0.7, "Si": 0.26, "Hf": 0.0, "Ga": 0.0, "Cs": 0.04}, "threshold_shift_V": -2.821, "largest_force_left_eV_per_angstrom": 0.107, "dopants": {"Cs": {"effective_coordination_number": 4.89, "oxygen_bond_angstrom": 3.05, "share_of_its_oxygens_on_Si": 0.35, "share_of_its_oxygens_on_Hf": 0.65}, "Ga": {"effective_coordination_number": 5.05, "oxygen_bond_angstrom": 1.966, "share_of_its_oxygens_on_Si": 0.0, "share_of_its_oxygens_on_Hf": 1.0}}, "Si_O_Si_bridges": 47, "oxygens_on_one_Si": 2, "O_O_bonds": 0}, "structure_from_the_learned_potentials": {"cell_angstrom": [10.5, 10.5, 30.0], "elements": "O O Si O O O O Si O O O Si O O O Si O Si Si O O O O O O O Si O Si Si O O O Si O O Si O Si O Si O O O O Si O O Si O Si O O O O Si O O Si O O Si Si O O Si Si O Si Si O O O Hf O Hf O Hf Hf Hf Hf Hf O O O O O Hf O O O O O O O Hf O Hf O Hf O Hf O O Hf O Hf O Hf O O O Hf O O O O Hf O O O O O Hf O Hf Hf O O O Hf O Hf O O O O Hf O Hf O O O O O Ga O Cs Ga Cs Cs Cs O O O Cs Cs O", "tags": "01110110011110011111010011011001010100000110011000001100011110110000110111122212122222121112121122212221112212111122212212121121121111112222212111111111111111", "positions_angstrom": [[8.967, 6.445, 8.252], [10.203, 10.47, 13.247], [1.514, 3.415, 11.994], [5.05, 6.788, 9.829], [9.405, 0.626, 8.139], [8.752, 6.298, 12.498], [9.217, 4.844, 10.346], [9.169, 3.607, 6.384], [5.308, 5.463, 5.425], [5.625, 3.077, 13.092], [8.274, 9.031, 12.345], [7.812, 7.523, 11.9], [3.783, 7.97, 11.816], [7.286, 8.563, 8.016], [1.901, 3.538, 7.666], [1.288, 0.534, 13.275], [7.138, 0.027, 9.644], [2.047, 4.344, 9.051], [8.779, 10.478, 9.467], [2.877, 9.572, 9.851], [4.008, 9.13, 7.505], [3.625, 4.723, 9.225], [6.119, 5.39, 7.857], [0.86, 5.498, 8.926], [4.922, 10.324, 11.356], [7.686, 1.151, 12.866], [3.455, 10.267, 8.501], [8.073, 3.689, 12.342], [3.462, 9.51, 11.361], [6.698, 5.622, 6.306], [3.082, 10.198, 5.343], [9.304, 0.601, 10.869], [2.336, 0.606, 7.677], [8.861, 0.068, 12.344], [7.866, 4.524, 5.958], [1.121, 1.927, 12.442], [9.377, 0.523, 6.512], [7.292, 7.122, 5.95], [1.704, 3.716, 6.063], [3.676, 7.601, 5.21], [1.979, 0.696, 6.082], [2.352, 10.085, 12.389], [6.251, 7.365, 12.31], [3.804, 6.419, 7.39], [4.608, 0.813, 9.023], [4.424, 4.305, 13.185], [6.268, 2.098, 10.82], [8.884, 2.026, 6.059], [8.414, 7.812, 8.927], [9.402, 3.874, 7.969], [4.685, 5.792, 8.581], [0.396, 0.261, 5.934], [1.682, 3.486, 10.385], [2.908, 3.732, 12.773], [2.661, 4.949, 5.5], [9.754, 5.168, 8.874], [0.123, 4.007, 5.701], [0.231, 4.391, 12.442], [6.922, 2.525, 12.25], [4.472, 4.894, 14.633], [7.763, 7.328, 10.315], [7.172, 8.71, 6.382], [9.215, 4.807, 11.945], [4.671, 5.37, 11.97], [8.358, 9.813, 6.013], [4.127, 9.036, 5.889], [3.829, 6.07, 5.807], [2.122, 2.226, 5.506], [4.941, 6.862, 11.452], [5.745, 0.682, 10.188], [5.762, 9.239, 5.716], [9.426, 8.974, 9.38], [0.814, 5.043, 18.555], [5.634, 0.339, 20.582], [9.05, 1.899, 19.019], [3.844, 9.358, 23.256], [0.343, 5.477, 24.736], [2.091, 1.522, 24.359], [3.645, 8.663, 19.129], [7.34, 4.114, 23.266], [5.506, 5.566, 20.496], [2.092, 6.774, 24.364], [9.082, 5.525, 22.784], [7.344, 7.922, 24.79], [9.08, 0.274, 22.772], [0.342, 7.92, 24.786], [3.701, 2.038, 17.085], [0.342, 4.111, 23.261], [7.388, 9.586, 21.145], [3.822, 9.515, 21.099], [7.412, 1.565, 21.027], [5.595, 8.244, 22.975], [7.282, 4.275, 21.146], [2.091, 5.524, 22.78], [0.316, 9.599, 21.17], [1.988, 5.354, 20.331], [7.34, 2.669, 24.788], [7.342, 9.36, 23.256], [9.088, 2.998, 22.972], [8.925, 5.563, 20.73], [9.091, 8.244, 22.972], [0.341, 9.359, 23.257], [7.336, 0.227, 24.73], [9.749, 5.469, 15.961], [9.732, 6.228, 17.686], [0.528, 1.668, 20.618], [9.088, 1.524, 24.358], [5.59, 2.998, 22.974], [2.28, 0.582, 20.715], [5.593, 5.526, 22.782], [1.062, 1.69, 17.699], [8.8, 4.482, 18.982], [0.37, 2.986, 19.021], [5.747, 9.244, 19.156], [3.843, 0.224, 24.729], [2.094, 2.995, 22.969], [0.342, 2.668, 24.781], [9.216, 0.453, 20.647], [5.589, 0.275, 22.77], [3.842, 7.919, 24.786], [2.058, 7.318, 19.86], [2.092, 8.245, 22.972], [7.189, 6.763, 20.662], [5.594, 6.773, 24.368], [9.091, 9.628, 19.144], [7.393, 2.917, 19.585], [5.59, 1.52, 24.359], [9.662, 7.17, 19.932], [4.072, 1.767, 20.979], [0.334, 0.227, 24.729], [7.56, 8.311, 19.412], [0.287, 7.889, 17.583], [4.181, 2.567, 18.933], [7.858, 7.184, 17.79], [4.606, 6.838, 19.279], [2.387, 3.392, 19.467], [7.339, 5.478, 24.746], [9.091, 6.775, 24.368], [3.839, 2.667, 24.788], [3.842, 4.111, 23.263], [2.089, 0.272, 22.776], [5.65, 4.109, 19.052], [3.842, 5.477, 24.738], [3.789, 4.768, 21.126], [3.346, 9.259, 17.143], [2.568, 0.491, 17.505], [0.26, 4.512, 21.079], [1.738, 3.788, 15.667], [0.46, 8.478, 19.416], [9.538, 10.474, 16.486], [4.726, 0.514, 14.873], [1.459, 7.715, 14.996], [6.049, 1.579, 18.907], [1.727, 9.831, 19.119], [3.693, 0.508, 19.092], [5.414, 7.187, 16.231], [7.285, 3.986, 15.843], [1.779, 0.576, 14.761]]}, "structure_after_r2SCAN": {"cell_angstrom": [10.5, 10.5, 30.0], "elements": "O O Si O O O O Si O O O Si O O O Si O Si Si O O O O O O O Si O Si Si O O O Si O O Si O Si O Si O O O O Si O O Si O Si O O O O Si O O Si O O Si Si O O Si Si O Si Si O O O Hf O Hf O Hf Hf Hf Hf Hf O O O O O Hf O O O O O O O Hf O Hf O Hf O Hf O O Hf O Hf O Hf O O O Hf O O O O Hf O O O O O Hf O Hf Hf O O O Hf O Hf O O O O Hf O Hf O O O O O Ga O Cs Ga Cs Cs Cs O O O Cs Cs O", "tags": "01110110011110011111010011011001010100000110011000001100011110110000110111122212122222121112121122212221112212111122212212121121121111112222212111111111111111", "positions_angstrom": [[8.967, 6.445, 8.252], [10.207, 10.419, 13.22], [1.477, 3.374, 11.971], [5.048, 6.774, 9.826], [9.405, 0.626, 8.139], [8.739, 6.281, 12.471], [9.201, 4.836, 10.332], [9.169, 3.607, 6.384], [5.308, 5.463, 5.425], [5.594, 3.044, 13.061], [8.253, 9.014, 12.346], [7.796, 7.508, 11.901], [3.766, 7.946, 11.791], [7.286, 8.563, 8.016], [1.901, 3.538, 7.666], [1.277, 0.523, 13.262], [7.133, 0.003, 9.625], [2.04, 4.338, 9.058], [8.775, 10.469, 9.468], [2.879, 9.56, 9.839], [4.008, 9.13, 7.505], [3.618, 4.721, 9.206], [6.119, 5.39, 7.857], [0.86, 5.498, 8.926], [4.928, 10.285, 11.335], [7.684, 1.132, 12.864], [3.455, 10.267, 8.501], [8.047, 3.671, 12.306], [3.459, 9.493, 11.36], [6.698, 5.622, 6.306], [3.082, 10.198, 5.343], [9.291, 0.578, 10.867], [2.336, 0.606, 7.677], [8.854, 0.047, 12.349], [7.866, 4.524, 5.958], [1.073, 1.888, 12.39], [9.377, 0.523, 6.512], [7.292, 7.122, 5.95], [1.704, 3.716, 6.063], [3.676, 7.601, 5.21], [1.979, 0.696, 6.082], [2.355, 10.086, 12.373], [6.237, 7.329, 12.298], [3.804, 6.419, 7.39], [4.608, 0.813, 9.023], [4.378, 4.25, 13.16], [6.281, 2.07, 10.808], [8.884, 2.026, 6.059], [8.414, 7.812, 8.927], [9.402, 3.874, 7.969], [4.685, 5.792, 8.581], [0.396, 0.261, 5.934], [1.658, 3.462, 10.358], [2.879, 3.684, 12.716], [2.661, 4.949, 5.5], [9.754, 5.168, 8.874], [0.123, 4.007, 5.701], [0.207, 4.365, 12.409], [6.908, 2.498, 12.254], [4.391, 4.829, 14.605], [7.756, 7.345, 10.308], [7.172, 8.71, 6.382], [9.19, 4.786, 11.937], [4.643, 5.336, 11.954], [8.358, 9.813, 6.013], [4.127, 9.036, 5.889], [3.829, 6.07, 5.807], [2.122, 2.226, 5.506], [4.921, 6.832, 11.458], [5.745, 0.66, 10.19], [5.762, 9.239, 5.716], [9.437, 8.97, 9.351], [0.44, 5.021, 18.426], [5.22, 0.295, 20.466], [8.622, 1.856, 18.886], [3.419, 9.306, 23.129], [-0.082, 5.425, 24.609], [1.666, 1.47, 24.233], [3.209, 8.643, 19.03], [6.915, 4.062, 23.139], [5.088, 5.534, 20.394], [1.668, 6.722, 24.237], [8.658, 5.473, 22.658], [6.92, 7.87, 24.664], [8.655, 0.222, 22.646], [-0.083, 7.868, 24.66], [3.302, 2.067, 17.026], [-0.083, 4.059, 23.135], [6.964, 9.539, 21.008], [3.4, 9.488, 20.96], [6.993, 1.53, 20.911], [5.17, 8.192, 22.848], [6.869, 4.238, 21.014], [1.666, 5.472, 22.654], [-0.129, 9.54, 21.041], [1.574, 5.311, 20.235], [6.915, 2.617, 24.662], [6.917, 9.308, 23.13], [8.664, 2.946, 22.846], [8.504, 5.525, 20.615], [8.666, 8.192, 22.845], [-0.084, 9.307, 23.131], [6.912, 0.175, 24.604], [9.42, 5.473, 15.834], [9.362, 6.216, 17.576], [0.084, 1.619, 20.487], [8.663, 1.472, 24.232], [5.165, 2.946, 22.848], [1.856, 0.574, 20.612], [5.168, 5.474, 22.656], [0.622, 1.679, 17.553], [8.419, 4.446, 18.845], [-0.069, 2.966, 18.911], [5.327, 9.209, 19.011], [3.419, 0.172, 24.602], [1.669, 2.943, 22.843], [-0.083, 2.616, 24.655], [8.788, 0.411, 20.527], [5.164, 0.223, 22.644], [3.418, 7.867, 24.66], [1.643, 7.284, 19.76], [1.667, 8.193, 22.845], [6.775, 6.719, 20.521], [5.169, 6.721, 24.242], [8.651, 9.595, 19.017], [6.979, 2.873, 19.471], [5.165, 1.468, 24.232], [9.245, 7.126, 19.802], [3.67, 1.738, 20.876], [-0.091, 0.175, 24.602], [7.138, 8.274, 19.294], [-0.102, 7.885, 17.486], [3.765, 2.576, 18.892], [7.471, 7.154, 17.652], [4.174, 6.802, 19.185], [1.928, 3.316, 19.395], [6.914, 5.426, 24.62], [8.666, 6.723, 24.241], [3.414, 2.615, 24.662], [3.417, 4.059, 23.136], [1.664, 0.22, 22.65], [5.25, 4.098, 18.93], [3.417, 5.425, 24.611], [3.376, 4.687, 20.982], [2.935, 9.267, 17.034], [2.156, 0.511, 17.398], [-0.163, 4.467, 20.941], [1.512, 3.832, 15.629], [0.051, 8.452, 19.348], [9.145, 10.428, 16.434], [4.677, 0.518, 15.185], [1.164, 7.756, 15.012], [5.624, 1.552, 18.801], [1.312, 9.813, 19.021], [3.267, 0.507, 18.978], [5.02, 7.139, 16.222], [7.024, 3.987, 15.862], [1.75, 0.608, 14.744]]}, "run_times": ["melt and quench of 2 cells with the learned potential PET-MAD, 64 runs (158 atoms): 3,193 to 6,081 s each on 4 vCPUs (AMD EPYC).", "r²SCAN relaxation, 125 runs (158 atoms): 126 to 1,366 s each on 16 vCPUs (AMD EPYC, Intel Xeon).", "HSE06 single point, 4 runs (158 atoms): 643 to 978 s each on 16 vCPUs (AMD EPYC, Intel Xeon)."]}